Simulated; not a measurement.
{"formula": "Na2FeGeS4", "space_group": "I-4", "property": "effective masses", "method": {"name": "r²SCAN without spin–orbit coupling or phonons, as the bare bands' conductivity masses, averaged over each edge's carriers at 300 K", "program": "The DFT code and BoltzTraP2 26.3.1"}, "notes": ["A carrier's mass is the harmonic mean over directions.", "The distance to the next band is the least at one k-point, among the states within 0.1 eV of the edge.", "A density-of-states mass is that of one band with both spins which would hold as many carriers.", "The moments are held in their order, which a real crystal may have lost at 300 K. Another order, even of nearly the same energy, can halve or double a heavy mass.", "Coordinates of k are in the reciprocal axes of the conventional cell.", "The remaining notes are on the crystal's structure and ground state.", "r²SCAN can choose the wrong magnetic order, or give one to a crystal that really has none."], "caution": "Some of these results are doubtful; see the notes after them.", "structure": {"cell": {"a": 6.299, "c": 9.27}, "sites": [["Na", "2a", 0, 0, 0], ["Na", "2c", 0, 0.5, 0.25], ["Fe", "2b", 0, 0, 0.5], ["Ge", "2d", 0, 0.5, 0.75], ["S", "8g", 0.1827, 0.2612, 0.6221]], "relaxed_in": "r²SCAN", "starting_structure": "a calculated one from the Alexandria database"}, "values": {"electron_mass_mₑ": 4.2, "electron_masses_by_direction_mₑ": {"in the ab plane": 4.6, "along c": 3.6}, "electron_density_of_states_mass_mₑ": 5.1, "effective_density_of_conduction_states_at_300_K_per_cm3": 2.9e+20, "conduction_bottom_at": "near k = (0.57, 0.18, 0)", "distance_to_the_next_conduction_band_of_its_spin_eV": 0.1, "distance_to_the_conduction_bottom_of_the_other_spin_eV": 0.92, "hole_mass_mₑ": 2.4, "hole_masses_by_direction_mₑ": {"in the ab plane": 2.6, "along c": 1.9}, "hole_density_of_states_mass_mₑ": 3.9, "effective_density_of_valence_states_at_300_K_per_cm3": 1.9e+20, "valence_top_at": "near k = (0.22, 0.32, 0)", "distance_to_the_next_valence_band_of_its_spin_eV": 1.98, "distance_to_the_valence_top_of_the_other_spin_eV": 0.73}, "ground_state": {"method": "r²SCAN", "program": "dft", "energy_above_hull_meV_per_atom": 17, "magnetic_order": "ferromagnetic"}, "notes_on_the_results": {"notes": ["HSE06 puts the conduction bottom at zone-boundary point k = (0.5, 0.5, 0), so the electrons' masses may differ from these.", "The gap of these bands, 0.77 eV, is well under HSE06's, 2.80, but HSE06 can overstate the gaps of such compounds, so either may be the nearer.", "The remaining notes are on the crystal's structure and ground state.", "Without a U, the gap in r²SCAN of a compound with moments on an open d shell can be several times too narrow."], "on_the_method": {"known_error": "We have no test on magnets or on bands as narrow as its electrons', whose masses depend strongly on the functional, and whose real carriers often hop as small polarons."}}, "run_times": {"this_property": ["r²SCAN single point with band energies, 5 runs (8 atoms, 256 k-points, spin-polarised): from 19 s (bands at 286 k-points) to 65 s (bands at 260 k-points) on 16 vCPUs, summing to 3.6 min.", "r²SCAN single point with band energies (8 atoms, 256 k-points, bands at 2 k-points, spin-polarised): 37 s on 4 vCPUs (Intel Xeon).", "BoltzTraP2, band interpolation and Boltzmann transport (8 atoms, 4 bands, 554 irreducible k-points): 8 s on 4 vCPUs (AMD EPYC).", "Together these used 60 vCPU-minutes."]}}